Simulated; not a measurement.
{"formula": "CaC2O4·3H2O", "space_group": "P-1", "property": "band gap under pressure", "method": {"name": "r²SCAN+rVV10, from cells of slightly less and more volume with the shape and atoms relaxed, at 0 K", "program": "dft", "known_error": "In our tests of r²SCAN on nine mostly stiff crystals without moments, the gap's dE/d ln V was on average 1.0 eV from the measured one and its dE/dP 7 meV per GPa, though a soft crystal's error per GPa can be many times that."}, "notes": ["Its molecules, chains or layers are only weakly bound to one another, so the modulus, and any slope per GPa, is rough.", "The remaining notes are on the crystal's structure and ground state.", "The gap in r²SCAN+rVV10 is typically 20 to 30% too narrow, by our tests."], "caution": "Some of these results are doubtful; see the notes after them.", "structure": {"cell": {"a": 6.073, "b": 6.986, "c": 8.359, "alpha": 76.38, "beta": 69.31, "gamma": 69.67}, "sites": [["Ca", "2i", 0.0933, 0.2697, 0.1911], ["H", "2i", 0.1575, 0.2114, 0.836], ["H", "2i", 0.2139, 0.0013, 0.5769], ["H", "2i", 0.2671, 0.9793, 0.9137], ["H", "2i", 0.2918, 0.8481, 0.3722], ["H", "2i", 0.3766, 0.8107, 0.6694], ["H", "2i", 0.4629, 0.8664, 0.1847], ["C", "2i", 0.062, 0.398, 0.5489], ["C", "2i", 0.4193, 0.5759, 0.9446], ["O", "2i", 0.0721, 0.409, 0.6935], ["O", "2i", 0.1416, 0.2403, 0.475], ["O", "2i", 0.2207, 0.1225, 0.9312], ["O", "2i", 0.2311, 0.537, 0.9496], ["O", "2i", 0.2483, 0.8508, 0.6129], ["O", "2i", 0.2897, 0.8969, 0.2534], ["O", "2i", 0.4925, 0.7278, 0.8575]], "relaxed_in": "r²SCAN+rVV10", "starting_structure": "a measured one from the Crystallography Open Database"}, "values": {"gap_slope_with_pressure_meV_per_GPa": 8.2, "gap_slope_with_log_volume_eV": -0.22, "least_direct_gap_slope_with_log_volume_eV": -0.52, "hydrostatic_bulk_modulus_GPa": 26.4}, "ground_state": {"method": "r²SCAN+rVV10", "program": "dft", "energy_above_hull_meV_per_atom": 28, "band_gap_eV": 4.11, "magnetic_order": "none"}, "notes_on_the_results": {"notes": ["With 2% less and more volume (steps of 0.02 in ln V), and the shape and atoms relaxed, the pressure changes by +0.56 and −0.50 GPa, which is a bulk modulus of 26.4 GPa. Each 1% of volume changes a by 0.34%, b by 0.37% and c by 0.09%, and the angles too.", "The r²SCAN+rVV10 gap changes by +6 meV when squeezed and by −3 meV when stretched, so dE/d ln V is −0.22 eV and dE/dP is 8.2 meV per GPa. The two sides differ, so that slope is rough.", "The least direct gap changes by +13 meV when squeezed and by −8 meV when stretched, so its dE/d ln V is −0.52 eV and its dE/dP is 19.8 meV per GPa. The two sides differ, so that slope is rough.", "A slope of under 1 eV in the volume is within the method's error, so even its sign is unsure."]}, "run_times": {"this_property": ["r²SCAN+rVV10 relaxation in a fixed cell, 11 runs (32 atoms, 120 k-points): from 18 s (1 step) to 47 s (6 steps) on 16 vCPUs (AMD EPYC), summing to 6.1 min.", "r²SCAN+rVV10 single point with band energies, 3 runs (32 atoms, 36 k-points, bands at 76 k-points): 14 to 16 s each on 16 vCPUs (AMD EPYC), summing to 45 s.", "Together these used 1.8 vCPU-hours."]}}